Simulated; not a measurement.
{"formula": "YMgInS4", "space_group": "Imma", "property": "Seebeck coefficient against doping and temperature", "of": {"carriers": "electrons"}, "method": {"name": "Boltzmann equation at a constant relaxation time, on r²SCAN's bands with spin–orbit coupling", "program": "The DFT code and BoltzTraP2 26.3.1", "known_error": "In our only tests with gaps over 1 eV in r²SCAN, on three oxides and TiCoSb, whose gaps reach 2.2 eV, it fell short of all 14 measured coefficients, typically by a third."}, "notes": ["BoltzTraP2 interpolated the bands from 121 k-points that symmetry leaves distinct, and misses further points near the edges by about 3 meV.", "Each mass is that of one parabolic band with as many electrons and the same conductivity or Seebeck coefficient.", "The values without an axis are for grains of all orientations side by side.", "While one sign of carrier conducts, the coefficient depends on how the relaxation time changes with energy, and not on its length. The second set of values has scattering in proportion to the density of states, which in doped crystals missed measurements by more, nearly always falling short, and sometimes had the wrong sign.", "The highest power factor is sought among the dopings of 10¹⁷ to 10²¹ per cm³ that give the coefficient the carriers' own sign, and leave the Fermi level within 0.5 eV of the gap.", "Doping only moves the Fermi level in the static crystal's bands, which is crude at 10²¹ per cm³. Phonon drag and polarons are left out, and whether the crystal can be so doped or so heated isn't calculated.", "The remaining notes are on the crystal's structure and ground state.", "The gap in r²SCAN is typically 20 to 30% too narrow, by our tests."], "caution": "Some of these results are doubtful; see the notes after them.", "structure": {"cell": {"a": 7.718, "b": 7.772, "c": 10.917}, "sites": [["Y", "4a", 0, 0, 0], ["Mg", "4c", 0.25, 0.25, 0.25], ["In", "4e", 0, 0.25, 0.6317], ["S", "8h", 0, 0.0213, 0.2485], ["S", "8i", 0.2446, 0.25, 0.0089]], "relaxed_in": "r²SCAN", "starting_structure": "a calculated one from the Alexandria database"}, "values": {"net_doping_per_cm3": [1e+18, 1e+19, 1e+20, 1e+21], "seebeck_coefficient_microvolt_per_K": {"300 K": [-301, -127, -35, null], "600 K": [-393, -205, -70, null], "900 K": [-450, -258, -102, null]}, "seebeck_coefficient_with_scattering_by_density_of_states_microvolt_per_K": {"300 K": [-248, -86, -14, null], "600 K": [-337, -152, -31, null], "900 K": [-389, -199, -51, null]}, "seebeck_coefficient_by_axis_microvolt_per_K": {"a": {"300 K": [-301, -127, -36, null], "600 K": [-394, -205, -70, null], "900 K": [-450, -258, -102, null]}, "b": {"300 K": [-301, -127, -36, null], "600 K": [-393, -205, -70, null], "900 K": [-450, -258, -102, null]}, "c": {"300 K": [-300, -126, -35, null], "600 K": [-392, -204, -69, null], "900 K": [-448, -256, -100, null]}}, "conductivity_over_relaxation_time_1e18_per_ohm_m_s": {"300 K": [0.12, 1.2, 9.1, null], "600 K": [0.11, 1.1, 8.9, null], "900 K": [0.1, 1.0, 8.6, null]}, "conductivity_over_relaxation_time_by_axis_1e18_per_ohm_m_s": {"a": {"300 K": [0.13, 1.3, 10, null], "600 K": [0.12, 1.2, 9.9, null], "900 K": [0.11, 1.1, 9.6, null]}, "b": {"300 K": [0.11, 1.1, 8.5, null], "600 K": [0.1, 1.0, 8.3, null], "900 K": [0.096, 0.93, 8.0, null]}, "c": {"300 K": [0.12, 1.1, 8.9, null], "600 K": [0.11, 1.1, 8.7, null], "900 K": [0.1, 0.99, 8.3, null]}}, "undoped_seebeck_coefficient_microvolt_per_K": {"600 K": -701, "900 K": -466}, "undoped_seebeck_coefficient_with_scattering_by_density_of_states_microvolt_per_K": {"600 K": -986, "900 K": -653}, "undoped_seebeck_coefficient_by_axis_microvolt_per_K": {"a": {"600 K": -756, "900 K": -486}, "b": {"600 K": -663, "900 K": -450}, "c": {"600 K": -676, "900 K": -458}}, "undoped_conductivity_over_relaxation_time_1e18_per_ohm_m_s": {"600 K": 5.8e-05, "900 K": 0.0051}, "undoped_conductivity_over_relaxation_time_by_axis_1e18_per_ohm_m_s": {"a": {"600 K": 6.1e-05, "900 K": 0.0056}, "b": {"600 K": 5.4e-05, "900 K": 0.0048}, "c": {"600 K": 5.7e-05, "900 K": 0.0051}}, "undoped_carriers_of_each_sign_per_cm3": {"600 K": 440000000000000.0, "900 K": 4.2e+16}, "fermi_level_above_the_conduction_band_bottom_eV": {"300 K": [-0.02, 0.06, 0.3, null], "600 K": [-0.1, 0.03, 0.29, null], "900 K": [-0.21, -0.02, 0.27, null]}, "conductivity_mass_in_electron_masses": {"300 K": [0.23, 0.24, 0.31, null], "600 K": [0.25, 0.26, 0.32, null], "900 K": [0.27, 0.28, 0.33, null]}, "seebeck_mass_in_electron_masses": {"300 K": [0.22, 0.23, 0.25, null], "600 K": [0.23, 0.23, 0.26, null], "900 K": [0.24, 0.24, 0.26, null]}, "highest_power_factor_over_relaxation_time_1e10_W_per_m_K2_s": {"300 K": 1.9, "600 K": 5.1, "900 K": 9.3}, "doping_at_that_power_factor_per_cm3": {"300 K": 9e+18, "600 K": 3e+19, "900 K": 5e+19}, "seebeck_coefficient_at_that_power_factor_microvolt_per_K": {"300 K": -134, "600 K": -133, "900 K": -136}, "gap_of_these_bands_eV": 1.17}, "ground_state": {"method": "r²SCAN", "program": "dft", "energy_above_hull_meV_per_atom": 28, "magnetic_order": "none"}, "notes_on_the_results": {"notes": ["The bands have a gap of 1.17 eV, against a gap of 1.20 eV without spin–orbit coupling.", "Within 0.3 eV of their bottom, the conduction bands have minima at Γ (one valley).", "The undoped values hang on the gap, and the coefficient above all on the assumption that electrons and holes have the same relaxation time. At 600 and 900 K they hold only for a perfect crystal, since a real one's defects can outnumber so few carriers. At 600 K the coefficient can be tens of μV/K off, since the sums count no state over 18 kT from the Fermi level. At 300 K the gap is too wide for the sums to give them.", "A null Seebeck coefficient at one doping is where the Fermi level would lie over 0.5 eV beyond the gap, which wasn't calculated."]}, "run_times": {"this_property": ["r²SCAN+SOC single point with band energies, 3 runs (14 atoms, 3×3×3 k-mesh): from 12 s (bands at 27 k-points) to 25 s (bands at 31 k-points) on 16 vCPUs, summing to 55 s.", "BoltzTraP2, band interpolation and Boltzmann transport (14 atoms, 12 bands, 121 irreducible k-points): 4 s on 4 vCPUs (Intel Xeon).", "BoltzTraP2, band interpolation and search for valleys (14 atoms, 12 bands, 121 irreducible k-points): 2 s on 4 vCPUs (Intel Xeon).", "Together these used 15 vCPU-minutes."]}}